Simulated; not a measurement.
{"formula": "MnSnGeO5", "space_group": "C2/c", "property": "refractive index and optical absorption", "method": {"name": "r²SCAN+U by independent particles, moved to HSE06's gap, without excitons, local fields, phonons or spin–orbit coupling", "program": "dft", "known_error": "We have no test on magnets, and in our tests on 54 other crystals with direct gaps over 1.2 eV, it missed the refractive index measured below the gap by 3% on average."}, "notes": ["In a magnet one shift for all transitions is crude, and those within an ion's own shell, which colour many such crystals, are missing.", "The onsets share the error of HSE06's gap. In our tests on eight chalcogenides of divalent manganese, HSE06 missed the measured gap by 0.3 eV on average, and was about 1 eV too narrow in the one oxide.", "The remaining notes are on the crystal's structure and ground state.", "In our tests on oxides of divalent Mn or Ni, the gap in r²SCAN with a U was mostly too narrow, by up to 1.8 eV.", "r²SCAN+U can choose the wrong magnetic order, or give one to a crystal that really has none."], "values": {"refractive_index_at_long_wavelengths": 1.87, "electronic_permittivity": 3.48, "refractive_index_at_589_nm": 1.9, "refractive_index_at_589_nm_by_polarisation": {"at 11° from c": 1.88, "at 35° from a": 1.89, "along b": 1.92}, "birefringence_at_long_wavelengths": 0.038, "birefringence_at_589_nm": 0.039, "abbe_number": 36, "onset_of_direct_absorption_at_1_per_μm_eV": 4.25, "onset_above_band_gap_eV": 1.01, "onset_of_direct_absorption_at_10_per_μm_eV": 5.22, "direct_absorption_at_589_nm_per_μm": 0, "efficiency_of_an_ideal_solar_cell_0.5_μm_thick_by_direct_absorption_percent": 0.3}, "structure": {"cell": {"a": 6.681, "b": 8.808, "c": 7.299, "beta": 113.77}, "sites": [["Mn", "4e", 0, 0.3312, 0.25], ["Sn", "4a", 0, 0, 0], ["Ge", "4e", 0, 0.6767, 0.25], ["O", "4e", 0, 0.0967, 0.25], ["O", "8f", 0.126, 0.2077, 0.6322], ["O", "8f", 0.1737, 0.4527, 0.9232]], "relaxed_in": "r²SCAN+U (U = 1.7 eV on Mn)", "starting_structure": "a calculated one from the Alexandria database"}, "ground_state": {"method": "r²SCAN+U", "program": "dft", "energy_above_hull_meV_per_atom": 44, "magnetic_order": "antiferromagnetic"}, "notes_on_the_results": {"notes": ["Every transition is moved up by 0.96 eV, which makes the least direct gap 3.29 eV, as in HSE06. The band gap in HSE06 is 3.23 eV, and without phonons nothing is absorbed between the two.", "The transition across r²SCAN+U's least direct gap, at Γ, is weak: its Kane energy 2|p|²/m is 0.02 eV, as a mean over polarisations. The first transition at that point whose mean Kane energy is 1 eV or more lies 1.10 eV higher.", "Direct absorption that is under 1 per μm, but can still matter in a thick piece, begins at the least direct gap of 3.29 eV.", "Some polarisation reaches 1 per μm at 3.78 eV, and at 4.59 eV all of them do, a spread of 0.81 eV. The first polarisation lies at 44° from a and the last at 4° from c, 74° apart.", "Up to 10 eV, the mean ε₂, smoothed by 0.1 eV, has a peak of 3.4 at 9.0 eV."]}, "run_times": {"this_property": ["HSE06 single point with band energies (16 atoms, 45 k-points, bands at 5 k-points, spin-polarised): 79 s on 16 vCPUs (AMD EPYC).", "r²SCAN+U single point with independent-particle optics, 2 runs (16 atoms, 245 k-points, spin-polarised): 54 s (1 k-point for the optics, 33 empty bands) and 14 min (55 empty bands, k·p interpolation between the k-points) on 16 vCPUs (AMD EPYC).", "Together these used 4.3 vCPU-hours."]}}